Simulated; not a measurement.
{"formula": "MgPt2Cu", "space_group": "Cmmm", "property": "Bader charges", "method": {"name": "r²SCAN, with Bader's analysis of the density", "program": "our DFT code", "known_error": "In our tests on over 100 crystals, our DFT code's and VASP's mean charges of an element differed by 0.01 e in the median, and by about 0.3 e at most, in perchlorates, where our DFT code's match a calculation with all the electrons."}, "notes": ["A Bader charge is not an oxidation state: in a salt it's usually smaller, and in an alloy it also counts how the atoms share the space.", "Our own script averages the atoms' charges, and gives any maximum of the density on a bond between two like atoms of a non-metal or metalloid to those atoms.", "Electrons between the atoms, as in an electride, count as an atom's unless the density has a maximum there.", "The values leave out spin–orbit coupling."], "values": {"mean_charges_e": {"Mg": 1.63, "Pt": -0.97, "Cu": 0.32}, "mean_basin_volumes_Å3": {"Mg": 4.9, "Pt": 20.8, "Cu": 10.9}}, "structure": {"cell": {"a": 5.669, "b": 7.015, "c": 2.883}, "sites": [["Mg", "2a", 0, 0, 0], ["Pt", "4f", 0.25, 0.25, 0.5], ["Cu", "2b", 0.5, 0, 0]], "relaxed_in": "r²SCAN", "starting_structure": "a calculated one from the Alexandria database"}, "ground_state": {"method": "r²SCAN", "program": "our DFT code", "energy_above_hull_meV_per_atom": 33, "magnetic_order": "none"}, "notes_on_the_results": {"notes": ["The remaining notes are on the crystal's structure and ground state.", "The crystal lies 33 meV per atom above another structure of this formula, one from OQMD in space group P4/mmm."]}, "run_times": {"this_property": ["Our DFT code, r²SCAN single point with Bader charges (4 atoms, 3,800 k-points): 23 s on 4 vCPUs (AMD EPYC)."]}}